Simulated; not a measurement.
{"formula": "Ga7BN8", "space_group": "Cm", "property": "surface energy and band edges", "of": {"face": "(2 0 -1)", "terminations": ["Ga, with N at 1.75 Å beneath it as cut", "2 Ga, with Ga at 0.08 Å and 3 N at 0.60 Å beneath it as cut"]}, "method": {"name": "r²SCAN on a slab", "program": "dft"}, "notes": ["The cut parts a slightly buckled plane of atoms, and a face that ends in the whole plane can have very different values.", "The cut breaks 17.9 Ga–N (1.89 to 1.98 Å) bonds per nm², for the two new faces together.", "The slab's two sides differ, so its energy and stress are their means, and any pair of numbers is in the order of the terminations.", "The slab is bare and stoichiometric. A learned potential (PET-OMat) chose its cut.", "The remaining notes are on the crystal's structure and ground state.", "The gap in r²SCAN is typically 20 to 30% too narrow, by our tests."], "caution": "Some of these results are doubtful; see the notes after them.", "values": {"mean_surface_energy_J_per_m2": null, "ionisation_energy_eV": null, "electron_affinity_eV": null}, "structure": {"cell": {"a": 10.127, "b": 6.215, "c": 7.377, "beta": 133.1}, "sites": [["Ga", "2a", 0, 0, 0], ["Ga", "2a", 0.0972, 0, 0.6761], ["Ga", "2a", 0.5184, 0, 0.0025], ["Ga", "4b", 0.2661, 0.2506, 0.5136], ["Ga", "4b", 0.3446, 0.2446, 0.1737], ["B", "2a", 0.5934, 0, 0.6744], ["N", "2a", 0.3287, 0, 0.0038], ["N", "2a", 0.4301, 0, 0.6711], ["N", "2a", 0.792, 0, 0.9683], ["N", "2a", 0.9101, 0, 0.6752], ["N", "4b", 0.0777, 0.2775, 0.5267], ["N", "4b", 0.1548, 0.2452, 0.1754]], "relaxed_in": "r²SCAN", "starting_structure": "an ordered model of a disordered alloy, made by putting other elements into a structure from the Materials Project or the Crystallography Open Database and relaxing it with the learned potential PET-OMat", "slab": {"atoms": 64, "thickness_A": 20.3, "surface_cell": {"a": 6.22, "b": 6.22, "gamma": 120.0}}}, "ground_state": {"method": "r²SCAN", "program": "dft", "energy_above_hull_meV_per_atom": 136, "magnetic_order": "none"}, "notes_on_the_results": {"notes": ["As cut, the slab has an electric field inside, from a polar cut or from charge that passes between its sides, and it wasn't relaxed. Another termination of this face needn't have one. Such a field tilts a slab's levels, and makes its energy depend on its thickness. So its figures are unreliable, and none is given as a value."], "on_the_method": {"known_error": "None applies, since it gives no value."}}, "run_times": {"this_property": ["The learned potential PET-OMat, first guess at the structure, which DFT may not use (16 atoms): 9 s on 4 vCPUs (AMD EPYC).", "The learned potential PET-OMat, screening and relaxations of candidate slabs, 4 runs (at most 128 atoms): from 1.8 min (1 face) to 9.1 min (14 faces) on 16 vCPUs, summing to 16 min.", "r²SCAN single point, 13 runs: from 10 s (64 atoms, 4 k-points, cell with vacuum) to 1.9 min (64 atoms, 81 k-points, cell with vacuum) on 16 vCPUs (AMD EPYC), summing to 7.8 min.", "r²SCAN single point, 6 runs: from 8 s (16 atoms, 80 k-points) to 25 s (32 atoms, 16 k-points, cell with vacuum) on 4 vCPUs (AMD EPYC), summing to 85 s.", "r²SCAN relaxation in a fixed cell, 6 runs (cell with vacuum): from 12 s (32 atoms, 9 k-points, 5 steps) to 76 s (96 atoms, 6 k-points, 9 steps) on 16 vCPUs (AMD EPYC), summing to 3.9 min.", "r²SCAN single point with band energies, 3 runs (cell with vacuum): from 28 s (48 atoms, 16 k-points, bands at 24 k-points) to 99 s (96 atoms, 9 k-points, bands at 20 k-points) on 16 vCPUs (AMD EPYC), summing to 3.2 min.", "r²SCAN single point with band energies, 2 runs (16 atoms, bands at 1 k-point): 6 s (45 k-points) and 10 s (63 k-points) on 4 vCPUs (AMD EPYC).", "HSE06 single point (16 atoms, 63 k-points): 19 s on 16 vCPUs (AMD EPYC).", "HSE06 single point, 3 runs (cell with vacuum): from 1.8 min (32 atoms, 9 k-points) to 15 min (64 atoms, 4 k-points) on 16 vCPUs (AMD EPYC), summing to 29 min.", "Together these used 16 vCPU-hours.", "These runs were for 4 cuts of its faces together."]}}